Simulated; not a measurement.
{"property": "binding of a point defect to a dislocation", "host": "AlP", "host_structure": "zinc-blende", "dislocation": "30° Shockley partial", "burgers_vector": "1/6⟨112⟩, 2.24 Å long", "line": "⟨110⟩", "glide_plane": "{111}", "core": "P core", "form": "glide set, with its core atoms paired along the line", "defect": "Se in place of P", "series": ["Substitutes for P, and its vacancy, at the 30° Shockley partial (P core) in AlP, by defect", "Se in place of P at the dislocations of AlP, by dislocation"], "definition": "The defect's energy in the perfect crystal less that at its best place found at the core, each over the same cell without it, so that a positive value means attraction. The defect is defined by the atoms added and removed, and may take any shape. The main value has the Fermi level at the middle of each method's own gap, and on each side the charge that HSE06 makes stable there, among those found. The cores' own bands keep their filling.", "cell": "A periodic cell of 576 atoms, 15.5 Å long along the line, has two straight dislocations of opposite sign, joined by a ribbon of intrinsic stacking fault. Each lies 19 Å from the nearest other, and the cell was strained to cancel its mean stress, except along the line. The two cores are chemically unlike, and can carry opposite charges, which shifts each one's electrostatic potential. One dislocation takes the defect.", "method": "Plane-wave PAW DFT in our DFT code, at 0 K, with no vibrations or spin–orbit coupling. Every run has a cutoff of 330 eV (the middle of its fade, and below the program's default for many elements) and Gaussian smearing of 0.01 eV. r²SCAN relaxed the structures, at its own lattice. The values in HSE06 and a dielectric-dependent r²SCAN hybrid (13.6% exact exchange, which is 1/ε∞ in r²SCAN) are single points on those. Each supercell's energy follows our DFT code's search for lower electronic states, magnetic ones included. The reference is a perfect supercell of 576 atoms with the same length along the line. Forces are under 0.02 eV/Å, at the k-point (¼, ¼, ¼). Charged cells have Kumagai and Oba's correction, with r²SCAN's static permittivity (a mean of 9.5), and the two cells are aligned by the potential at the atoms farthest from the cores. A charge counts only where our own test finds its carriers bound to the defect, and not spread through the cell or along a core. A carrier that only a hybrid's own relaxation would trap is missed.", "search": "At the core the learned potential PET-MAD made 62 relaxations, from unlike sites and from random leaps. At each charge of the main search another learned potential relaxed 41 starts. DFT relaxed 27 structures: the lowest of those and some sites picked for their strain or bonding, and at other charges its own lowest and some with a bond opened, and some for their likeness to the crystal's best. The perfect crystal was searched likewise, with 3 in DFT.", "known_errors": "This kind of calculation missed its small check against measurements. In Si, r²SCAN binds neutral O 44% and neutral B 90% more strongly than measured, and neutral Au 53% more weakly, though measurements average over sites. A weaker check of sites, mostly against images of nitride alloys, passed with 9 of 10: in eight cases in GaN, AlN and diamond (four from one experiment) r²SCAN puts the solute on the observed side of the core, as its size alone would, and in GaN it picks the dislocation that gathers more Al, but not the one that gathers more Mg. Binding energies in other hosts, and the charge levels, are unchecked. In 15 repeats, a cell with 1.8 times the atoms changed r²SCAN's binding by 0.025 eV (3%) on average, and by up to 0.08 eV (20%) for a charged dopant in GaAs. In 5, a longer line changed it by 0.016 eV (1%) on average. In 29 random cases, two searches from different seeds, one twice as wide and neither with exchanges of atoms, gave main values within 0.05 eV in 25. For a vacancy and an interstitial in SiC they differed by 0.6 and 0.7 eV (19 and 66%). In 6 cases the energy at some charge differed by over 0.1 eV, so the other charges and the levels are less sure. On 67 bindings in 14 semiconductors, r²SCAN in VASP differed by 0.024 eV (2%) on average, and at most by 0.18 eV (43%), for Cu in InP. That leaves out five in which VASP ended in another spin state, and those in which it gave no value. In 58 tests of r²SCAN, PBEsol and RPBE on small cells, these settings gave forces within 0.5% of those at 600 eV with the default cores.", "doubts": ["A charged defect's binding here includes the electrostatic potential of a charged line, which depends on the distance to the other core, and in a real crystal on its screening.", "Some of these results are doubtful; see the notes after them."], "charge": {"at_the_core": -1, "in_the_perfect_crystal": 1}, "binding_energy_eV": {"r²SCAN": 0.46, "HSE06": 0.14, "dielectric-dependent r²SCAN hybrid": 0.35}, "agreement": "All find attraction. They span 0.32 eV, or 101% of their mean size.", "by_charge": {"+1": {"r²SCAN at the core": "4 Al at 2.52–2.62 Å, 0.0 μB", "r²SCAN in the perfect crystal": "4 Al at 2.52 Å, 0.0 μB", "binding_eV": {"r²SCAN": -0.11, "HSE06": -0.11}}, "0": {"r²SCAN at the core": "4 Al at 2.52–2.61 Å, 1.0 μB", "r²SCAN in the perfect crystal": "leaves electrons in a band"}, "−1": {"r²SCAN at the core": "3 Al at 2.38–2.41 Å, 0.0 μB", "r²SCAN in the perfect crystal": "leaves electrons in a band"}, "−2": {"r²SCAN at the core": "3 Al at 2.38–2.41 Å, 1.0 μB, but not stable while the clean core is neutral, so the core itself may hold these carriers", "r²SCAN in the perfect crystal": "not calculated"}, "−3": {"r²SCAN at the core": "3 Al at 2.38–2.45 Å, 0.0 μB, but not stable while the clean core is neutral, so the core itself may hold these carriers", "r²SCAN in the perfect crystal": "not calculated"}}, "charge_levels": {"about": "Transitions between the charges that count, in eV above the perfect crystal's valence edge, so with no shallow, hydrogen-like ones. HSE06 has only the charges that r²SCAN makes stable, or nearly so, in or near its gap, at the core or in the crystal. The core's are given only within the window in which the clean core stays neutral, as judged by the clean array's bands and by opening a bond to trap two carriers.", "r²SCAN": {"crystal's_gap": 1.92, "in_the_perfect_crystal": "none found", "window": [1.04, 1.38], "at_the_core": "none found", "binding_eV_with_the_Fermi_level_at_the_window's_ends": [0.62, 1.3]}, "HSE06": {"crystal's_gap": 2.28, "in_the_perfect_crystal": "none found", "window": [1.08, 1.72], "at_the_core": "none found", "binding_eV_with_the_Fermi_level_at_the_window's_ends": [0.02, 1.3]}}, "by_place": {"about": "r²SCAN's binding at each unlike place that it relaxed, with the charge +1 there and in the perfect crystal. It leaves out 3 where the defect didn't hold that charge or the other dislocation changed, which may be lower.", "columns": ["x from the core's middle (Å)", "y", "the clean site's volume (% over the crystal's)", "nearest atoms", "binding (eV)"], "rows": [[9.4, 8.9, 0.0, "4 Al at 2.52–2.53 Å", 0.0, "between the dislocations"], [-2.0, 2.6, 3.5, "4 Al at 2.52–2.62 Å", -0.11], [-1.9, 2.6, 6.1, "4 Al at 2.55–2.60 Å", -0.13], [1.5, 2.6, 4.6, "4 Al at 2.47–2.69 Å", -0.16], [1.0, -3.9, -5.3, "4 Al at 2.45–2.51 Å", -0.17], [2.8, -0.5, 2.6, "4 Al at 2.53–2.58 Å", -0.21]]}, "structures_in_r²SCAN": {"about": "Of the main states. Atoms are given in Å from the guest, with z along the line, and at the core y normal to {111}. The crystal's nearest neighbours are 2.37 Å apart. A Löwdin charge depends on its basis, and suits only a comparison of the two places.", "clean_core": {"period_ang": 7.75, "in_7.75_ang_of_line": {"rings_of_3_4_5_or_7_atoms": {"5": 3}, "atoms_without_their_four_usual_neighbours": {"P bonded to 3 Al and 1 P": 2}}, "shortest_and_longest_bonds_ang": {"Al–P": [2.32, 2.46], "P–P": [2.28, 2.28]}, "least_and_greatest_bond_angle_deg": [90, 125]}, "at_the_core": {"ang_from_the_core's_middle": 0.7, "side": "the extra half-plane's (compressed)", "clean_site's_Voronoi_volume_percent_over_the_crystal's": 1.4, "clean_site's_neighbours": {"Al": 3, "P": 1}, "electron's_potential_energy_at_the_clean_site_over_the_far_atoms'_eV": -0.97, "nearest_atoms": "3 Al at 2.38–2.41 Å", "ang_off_its_site": 1.21, "host_atoms_that_moved_over_0.3_bonds": 1, "Lowdin_charge_e": -0.26, "moment_added_to_the_cell_muB": 0.0, "charge_correction_eV": 0.08, "atoms": ["Se 0.00 0.00 0.00", "Al -2.17 0.98 -0.01", "Al -0.04 -2.38 -0.38", "Al 2.08 0.94 -0.80", "P 3.13 0.12 1.21", "P 1.06 -3.07 1.57", "P -3.18 0.13 1.94", "P -3.16 0.14 -2.01", "P -1.76 3.30 0.35", "P -2.28 -3.07 -0.21", "Al 1.97 0.87 3.19", "P 1.74 3.25 -1.21", "P 1.02 -3.01 -2.40", "Al 0.54 3.99 0.67", "P 3.10 0.12 -2.75", "Al 3.26 -2.25 1.32", "P -0.05 -0.06 4.26"]}, "in_the_perfect_crystal": {"nearest_atoms": "4 Al at 2.52 Å", "ang_off_its_site": 0.0, "host_atoms_that_moved_over_0.3_bonds": 0, "Lowdin_charge_e": -0.14, "moment_added_to_the_cell_muB": 0.0, "charge_correction_eV": 0.08, "atoms": ["Se 0.00 0.00 0.00", "Al -1.19 0.84 2.06", "Al 2.38 0.84 0.00", "Al -1.19 0.84 -2.06", "Al 0.00 -2.52 0.00", "P 0.01 -0.01 3.89", "P -1.12 3.18 -1.93", "P 0.01 -0.01 -3.89", "P -3.37 -0.01 -1.93", "P 1.13 -3.17 -1.95", "P 3.36 -0.01 -1.95", "P -1.12 3.18 1.94", "P -2.25 -3.17 0.00", "P -3.37 -0.01 1.94", "P 2.24 3.18 0.00", "P 1.13 -3.17 1.95", "P 3.36 -0.01 1.95"]}}, "notes_on_the_results": {"doubts": ["Atoms over two bonds from the defect moved by up to 1.5 Å, so the core has shifted or been rebuilt, and the value holds for one defect in each 15 Å of line.", "In r²SCAN the clean cell would itself take up charge at that Fermi level, so the neutral line isn't the true reference there."]}, "run_times": ["r²SCAN relaxation of the host alone in the dipole's cell, with a search for lower electronic states, in our DFT code (576 atoms): 26 s on one H100.", "a search of a defect's sites and shapes, with the learned potential PET-MAD, 2 runs (576 atoms): 190 to 217 s each on 16 vCPUs (AMD EPYC 9755).", "r²SCAN relaxation of the defect in the dipole's cell, with a search for lower electronic states, in our DFT code, 27 runs (576 atoms): 28 to 135 s each on one H100.", "relaxations with a learned potential, and not DFT, 8 runs (576 atoms): 4 to 14 s each on one shared H100.", "r²SCAN relaxation of the host after the guest has left, in the dipole's cell, with a search for lower electronic states, in our DFT code, 6 runs (576 atoms): 34 to 38 s each on one H100.", "HSE06 single point of the defect in the dipole's cell, with a search for lower electronic states, in our DFT code, 3 runs (576 atoms): 53 to 54 s each on one H100.", "HSE06 single point of the host alone in the dipole's cell, with a search for lower electronic states, in our DFT code (576 atoms): 45 s on one H100.", "r²SCAN relaxation of carriers that the clean core traps, in the dipole's cell, with a search for lower electronic states, in our DFT code, 2 runs (576 atoms): 28 to 35 s each on one H100.", "HSE06 single point of carriers that the clean core traps, in the dipole's cell, with a search for lower electronic states, in our DFT code (576 atoms): 48 s on one H100.", "dielectric-dependent r²SCAN hybrid single point of the defect in the dipole's cell, with a search for lower electronic states, in our DFT code (576 atoms): 71 s on one H100.", "dielectric-dependent r²SCAN hybrid single point of the host alone in the dipole's cell, with a search for lower electronic states, in our DFT code (576 atoms): 65 s on one H100.", "r²SCAN relaxation of the host alone in the perfect supercell, with a search for lower electronic states, in our DFT code (576 atoms): 24 s on one H100.", "r²SCAN relaxation of the defect in the perfect supercell, with a search for lower electronic states, in our DFT code, 3 runs (576 atoms): 29 to 59 s each on one H100.", "HSE06 single point of the defect in the perfect supercell, with a search for lower electronic states, in our DFT code (576 atoms): 54 s on one H100.", "HSE06 single point of the host alone in the perfect supercell, with a search for lower electronic states, in our DFT code (576 atoms): 44 s on one H100.", "dielectric-dependent r²SCAN hybrid single point of the defect in the perfect supercell, with a search for lower electronic states, in our DFT code (576 atoms): 72 s on one H100.", "dielectric-dependent r²SCAN hybrid single point of the host alone in the perfect supercell, with a search for lower electronic states, in our DFT code (576 atoms): 68 s on one H100."]}